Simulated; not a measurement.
{"formula": "ZrCo", "space_group": "Pm-3m", "property": "relaxed structure and ground state", "method": {"name": "r²SCAN+D3", "program": "dft", "in_general": "The crystal is relaxed with density functional theory in a plane-wave PAW code, using r²SCAN+D3, with spin. That is r²SCAN, a meta-GGA functional, with the D3(BJ) correction for dispersion forces. DFT starts from a learned potential's guess (PET-MAD or PET-OMat) where that lies near the starting structure, and from the starting structure too where the guess goes far. A few collinear magnetic orders are tried wherever a moment survives, and the relaxation keeps the starting symmetry unless such an order lowers it. All this is at 0 K, for perfectly ordered crystals, without zero-point energy, spin–orbit coupling or a Hubbard U. D3 adds an attraction between pairs of atoms, whose strength goes by their elements and their numbers of neighbours. It is used with Becke–Johnson damping and without its three-body term. D4 has one, but its pair terms differ too, since they depend on charges and have other fitted numbers. In the binding between layers, chains or molecules, that difference outweighed the triples in about half of 38 crystals that we compared. For some elements the pairs' strength can change abruptly with the number of neighbours, which put steps of up to 75 meV per atom in the energies of their measured crystals as we scaled the cells. Such steps turned up with Cr, Mn, Fe, Co, Ni, Ge, Mo, Tc, Ru, Pd, In, Sn, W, Re, Tl and Pb, though seldom with some of them.", "caveats": ["In our tests, without D3, r²SCAN made most magnetic metals' net moments too large, a few by over half. A weak moment can be several times too large, and even a large one may not be real.", "r²SCAN puts the magnetic metals Cr, Fe and Co too low in energy beside many of their compounds, so one that has been made can seem unstable, most of all where that element is among its competing phases. In our tests, the formation energies of CoSb, Co₂P, Zr₂Co, HfCo₂, FeGe, FeSi and Cr₃Si lay about 0.1 to 0.2 eV per atom above measured ones, but those of Pt's alloys with Cr or Fe (CrPt₃, FePt, FePt₃ and Fe₃Pt) lay about as far below."]}, "notes": ["r²SCAN puts the magnetic metals Cr, Fe and Co too low in energy beside many of their compounds, so one that has been made can seem unstable, most of all where that element is among its competing phases. In our tests, the formation energies of CoSb, Co₂P, Zr₂Co, HfCo₂, FeGe, FeSi and Cr₃Si lay about 0.1 to 0.2 eV per atom above measured ones, but those of Pt's alloys with Cr or Fe (CrPt₃, FePt, FePt₃ and Fe₃Pt) lay about as far below.", "In our tests, without D3, r²SCAN made most magnetic metals' net moments too large, a few by over half. A weak moment can be several times too large, and even a large one may not be real.", "The dispersion term of r²SCAN+D3 can change abruptly with an atom's number of neighbours. As we scaled measured crystals' cells, this put steps of up to 15 meV per atom in the energies of some with Co. We didn't check this crystal or its elements' references for such a step. One could make its cell and energy wrong."], "structure": {"cell": {"a": 3.191}, "sites": [["Zr", "1a", 0, 0, 0], ["Co", "1b", 0.5, 0.5, 0.5]], "relaxed_in": "r²SCAN+D3", "starting_structure": "a measured one from the Crystallography Open Database", "before_relaxation": {"space_group": "Pm-3m", "cell": {"a": 3.194}, "sites": [["Zr", "1a", 0, 0, 0], ["Co", "1b", 0.5, 0.5, 0.5]]}}, "values": {"volume_Å3_per_atom": 16.25, "density_g_per_cm3": 7.67, "formation_energy_eV_per_atom": -0.321, "band_gap_eV": 0.0, "magnetic_order": "ferromagnetic", "net_spin_moment_μB_per_formula_unit": 0.99, "largest_atomic_spin_moment_μB": 1.47}, "measured": ["Measured at an unlisted temperature: a = 3.194 Å (Vestnik Moskovskogo Universiteta, Khimiya 23, 35, 1968; COD 1524036). The relaxed volume is 0.3% smaller."], "notes_on_the_results": {"notes": ["Relaxed ZrCo: space group Pm-3m, 2 atoms in the primitive cell, 16.25 Å³ per atom, 7.67 g/cm³", "Neighbours: Zr has 8 Co at 2.76 Å and 6 Zr at 3.19 Å. Co has 8 Zr at 2.76 Å and 6 Co at 3.19 Å.", "Formation energy: −0.321 eV per atom, from ω-Zr (space group P6/mmm; r²SCAN+D3 puts this form 16 meV per atom lower than hcp Zr) and ferromagnetic fcc Co (space group Fm-3m; r²SCAN+D3 puts this form 24 meV per atom lower than hcp Co).", "Magnetism: ferromagnetic, with a net moment of 0.99 μB per formula unit (μ₀M = 0.354 T). The moments within atomic spheres, whose radii are about 0.4 of each atom's shortest bond and so grow with it, are Zr −0.20, Co 1.47 μB.", "This is the lowest state found from six collinear starts. On the structure relaxed from parallel spins, rougher runs with fewer k-points give the states these energies in meV per Co, by the share of Co–Co pairs that are opposed: parallel, 0; 1/6 at 3.19 Å, +20; 1/3 at 3.19 Å, +72; 2/3 at 3.19 Å, +104; all at 3.19 Å, +133. With each relaxed and with the full k-points, the best other state lies 16.0 meV per Co higher. The best other state turns over less often than the simplest orders do, as with two layers up and two down, or unevenly, as with one spin in four. The lowest of those simplest orders lies at +73 meV per Co with the full k-points. The list leaves out the state without moments, which lies at +386.", "Band gap (r²SCAN+D3): none, so it is a metal. The density of states at the Fermi level, averaged over about 0.1 eV, is 0.52 per eV per atom. Its spin polarisation is 56%, in favour of the majority spin."]}, "run_times": {"this_calculation": ["The learned potential PET-OMat, first guess at the structure, which DFT may not use (2 atoms): 5 s on 4 vCPUs (AMD EPYC).", "r²SCAN+D3 single point, 8 runs: from 2 s (2 atoms, 13×13×13 k-mesh, light settings) to 19 s (8 atoms, 512 k-points, spin-polarised, light settings) on 4 vCPUs (AMD EPYC), summing to 63 s.", "r²SCAN+D3 single point (8 atoms, 1,728 k-points, spin-polarised): 25 s on 16 vCPUs (Intel Xeon).", "r²SCAN+D3 relaxation, 2 runs (2 atoms, spin-polarised, 4 steps): 19 s (2,916 k-points) and 34 s (6,912 k-points) on 4 vCPUs (AMD EPYC).", "r²SCAN+D3 relaxation, 2 runs (spin-polarised): 20 s (8 atoms, 256 k-points, 7 steps) and 22 s (4 atoms, 3,150 k-points, 5 steps) on 16 vCPUs (AMD EPYC).", "r²SCAN+D3 single point with band energies (2 atoms, 6,912 k-points, bands at 231 k-points, spin-polarised): 17 s on 4 vCPUs (AMD EPYC).", "s-dftd3, D3 dispersion energies at several volumes (2 atoms): 1 s on 4 vCPUs (AMD EPYC).", "Together these used 27 vCPU-minutes."]}}